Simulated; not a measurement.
{"formula": "C5H4AgN2O6Re", "space_group": "P2_1/c", "property": "band gap", "method": {"name": "HSE06, without phonons or spin–orbit coupling, but for the values that name the coupling", "program": "dft", "known_error": "In our tests on 25 oxides of early transition metals to which it gave 2 to 4 eV, HSE06 missed the measured gap, mostly an edge of absorption, by 0.4 eV on average, and was usually too wide."}, "notes": ["The change that spin–orbit coupling makes to the gap is from HSE06 made self-consistent with it.", "Coordinates of k are in the reciprocal axes of the conventional cell."], "structure": {"cell": {"a": 5.795, "b": 11.776, "c": 14.517, "beta": 110.69}, "sites": [["Ag", "4e", 0.1725, 0.2432, 0.2018], ["Re", "4e", 0.3307, 0.5468, 0.8027], ["C", "4e", 0.0247, 0.7037, 0.028], ["C", "4e", 0.0287, 0.7019, 0.1245], ["C", "4e", 0.3225, 0.1908, 0.9218], ["C", "4e", 0.3264, 0.1896, 0.0179], ["C", "4e", 0.4743, 0.6314, 0.4012], ["O", "4e", 0.0654, 0.0199, 0.2233], ["O", "4e", 0.2455, 0.6489, 0.8702], ["O", "4e", 0.3023, 0.5864, 0.4295], ["O", "4e", 0.4753, 0.6273, 0.3175], ["O", "4e", 0.483, 0.5508, 0.1172], ["O", "4e", 0.4875, 0.6144, 0.7369], ["N", "4e", 0.1441, 0.2448, 0.8505], ["N", "4e", 0.152, 0.242, 0.0429], ["H", "4e", 0.1658, 0.6609, 0.0082], ["H", "4e", 0.1732, 0.6575, 0.1817], ["H", "4e", 0.1675, 0.5553, 0.3702], ["H", "4e", 0.4619, 0.1479, 0.901]], "relaxed_in": "r²SCAN+rVV10", "starting_structure": "a measured one from the Crystallography Open Database"}, "values": {"band_gap_eV": 2.82, "gap_type": "direct", "valence_top_at": "zone-boundary point k = (0.5, 0, 0)", "conduction_bottom_at": "zone-boundary point k = (0.5, 0, 0)", "least_direct_gap_eV": 2.82, "band_gap_with_spin_orbit_eV": 2.79, "least_direct_gap_with_spin_orbit_eV": 2.79}, "ground_state": {"method": "r²SCAN+rVV10", "program": "dft", "energy_above_hull_meV_per_atom": 213, "band_gap_eV": 1.59, "band_gap_with_spin_orbit_eV": 1.57, "magnetic_order": "none"}, "run_times": {"this_property": ["HSE06 single point with band energies, 2 runs (76 atoms): 77 s (4 k-points, bands at 1 k-point) and 2.5 min (6 k-points, bands at 6 k-points) on 32 vCPUs (Intel Xeon).", "HSE06+SOC single point with band energies (76 atoms, 4 k-points, bands at 1 k-point): 3.0 min on 32 vCPUs (Intel Xeon).", "Together these used 3.6 vCPU-hours."]}}